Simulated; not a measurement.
{"formula": "Na3ScU2Te6", "space_group": "C2/m", "property": "Bader charges", "method": {"name": "r²SCAN+rVV10, with Bader's analysis of the density", "program": "our DFT code", "known_error": "In our tests on over 100 crystals, our DFT code's and VASP's mean charges of an element differed by 0.01 e in the median, and by about 0.3 e at most, in perchlorates, where our DFT code's match a calculation with all the electrons."}, "notes": ["A Bader charge is not an oxidation state: in a salt it's usually smaller, and in an alloy it also counts how the atoms share the space.", "Our own script averages the atoms' charges, and gives any maximum of the density on a bond between two like atoms of a non-metal or metalloid to those atoms.", "The values leave out spin–orbit coupling.", "The remaining notes are on the crystal's structure and ground state.", "A partly filled 5f shell has several states in r²SCAN, and a calculation can end in one that is up to 0.1 eV per atom above the lowest, with another gap and another ranking of the magnetic orders.", "The ground state's moments on uranium are the spins alone, without the orbital moments that spin–orbit coupling brings. The real moments on uranium, and their order, may be quite different, or they may vanish.", "The ground state's band edges weren't searched for again with spin–orbit coupling, so its gap with that may be too wide. The ground state's two gaps alone don't show whether spin–orbit coupling has inverted the bands.", "With spin–orbit coupling a gap in r²SCAN+rVV10 is usually too narrow, unless the bands are inverted, so it needn't be nearer the real one than the gap without.", "r²SCAN+rVV10 can choose the wrong magnetic order, or give one to a crystal that really has none."], "caution": "The crystal's structure or ground state is in some doubt; see the notes after the results.", "structure": {"cell": {"a": 7.662, "b": 13.274, "c": 7.852, "beta": 109.05}, "sites": [["Na", "2a", 0, 0, 0], ["Na", "4g", 0, 0.3282, 0], ["Sc", "2d", 0, 0.5, 0.5], ["U", "4h", 0, 0.1663, 0.5], ["Te", "4i", 0.2639, 0, 0.736], ["Te", "8j", 0.2367, 0.3422, 0.7365]], "relaxed_in": "r²SCAN+rVV10", "starting_structure": "a calculated one from the Alexandria database"}, "values": {"mean_charges_e": {"Na": 0.85, "Sc": 1.71, "U": 1.71, "Te": -1.28}, "mean_basin_volumes_Å3": {"Na": 10.1, "Sc": 12.4, "U": 24.2, "Te": 47.7}}, "ground_state": {"method": "r²SCAN+rVV10", "program": "our DFT code", "energy_above_hull_meV_per_atom": 10, "magnetic_order": "antiferromagnetic"}, "notes_on_the_results": {"notes": ["The remaining notes are on the crystal's structure and ground state.", "In r²SCAN+rVV10, a gap as narrow as this crystal's is often half the real one, or less."]}, "run_times": {"this_property": ["Our DFT code, r²SCAN+rVV10 single point with Bader charges, with its SCF unconverged (24 atoms, 64 k-points, spin-polarised): 15 min on 16 vCPUs (Intel Xeon).", "Our DFT code, r²SCAN+rVV10 single point with Bader charges (24 atoms, 64 k-points, spin-polarised): 29 min on 32 vCPUs (Intel Xeon).", "Together these used 19 vCPU-hours."]}}